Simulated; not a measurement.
{"formula": "Yb2ZnOsO6", "space_group": "C2/m", "property": "orbital make-up of the electronic states", "method": {"name": "r²SCAN, with Löwdin's projections of the states", "program": "our DFT code", "known_error": "In our tests on 61 crystals, our DFT code and VASP agreed within 0.05 eV on a centre and 1 point on a share nine times in ten, but another choice of orbitals often changes a share by 10 to 60% of itself, and typically moves a centre by 0.1 eV, or by 0.3 for an early metal's d and 0.7 for a metal's p."}, "notes": ["Our DFT code projects the states on free atoms' orbitals, made orthogonal by Löwdin's method, and our own script averages over energy, so counts and shares are approximate.", "A shell's centre is the mean energy of the middle 80% of its filled states, over all its element's atoms, and its marks are the means around their 10% and 90% points. Its count includes its share of the bonds, so a formally empty shell has one too.", "What a shell has below the lowest energy that is counted, as in the 2s bands of N, O and F, is left out, so its count can be short.", "In our tests against measurement (in arXiv:1505.05245 and arXiv:2007.11150), r²SCAN put the d states of Zn and Cd 1.6 to 3.2 eV too high.", "Energies are from the Fermi level, and states are counted down to −12 eV, or −17 for Zn 3d. A shell may have gaps between its marks, so its centre is a mean and needn't be a level. Weight in a distant band can pull a mark far out, and the centre too.", "Densities of states are of both spins, and are converged to about 5%, except beside narrow peaks and in dips. Those at the Fermi level are averaged over about 0.1 eV, so beside a steep edge they take in its tail.", "Most metals' empty p shells aren't projected on, so their neighbours' counts and shares take in part of that weight.", "The d shell of Yb is wide enough to take in part of the neighbours' states, so its weight in the filled states and at the Fermi level can be too high.", "These states are calculated without spin–orbit coupling, which would split Os 5d and Yb 4f.", "The remaining notes are on the crystal's structure and ground state.", "r²SCAN binds trivalent Yb too weakly, by about 0.6 eV for each Yb atom beyond its usual error, and divalent YbCl₂ by 0.4, in our tests against measurement. It also puts Yb's filled 4f levels too high, which narrows the gap of a compound of divalent Yb or closes it.", "The magnetic orders were compared without spin–orbit coupling, which is strong on Os, and can change which is lowest.", "r²SCAN can give a metal moments that are too large, or that the real one lacks, and can choose the wrong order."], "caution": "The crystal's structure or ground state is in some doubt; see the notes after the results.", "values": {"filled_shells": {"Yb 5d": {"electrons_per_atom": 1.0, "centre_eV": -5.46, "lower_mark_eV": -7.9, "upper_mark_eV": -2.6}, "Yb 4f": {"electrons_per_atom": 13.4, "centre_eV": -1.18, "lower_mark_eV": -1.7, "upper_mark_eV": -0.6}, "Zn 3d": {"electrons_per_atom": 9.9, "centre_eV": -6.47, "lower_mark_eV": -7.7, "upper_mark_eV": -4.2}, "Os 5d": {"electrons_per_atom": 5.4, "centre_eV": -5.24, "lower_mark_eV": -8.1, "upper_mark_eV": -1.2}, "O 2p": {"electrons_per_atom": 5.0, "centre_eV": -4.89, "lower_mark_eV": -7.7, "upper_mark_eV": -2.6}}, "states_at_the_fermi_level_per_eV_per_atom": 0.97, "mean_states_per_eV_per_atom_in_ranges_from_the_fermi_level": {"−1.5 to 0 eV": 1.75, "−0.3 to 0 eV": 0.33, "0 to 0.3 eV": 0.33, "0 to 1.5 eV": 0.27}, "shares_at_the_fermi_level_percent": {"Yb 4f": 92, "Os 5d": 4, "O 2p": 3, "Yb 5d": 1}, "states_at_the_fermi_level_per_eV_per_atom_of_its_element": {"Yb 5d": 0.04, "Yb 4f": 4.46, "Zn 3d": 0.004, "Os 5d": 0.35, "O 2p": 0.05}}, "structure": {"cell": {"a": 9.558, "b": 5.425, "c": 5.461, "beta": 124.24}, "sites": [["Yb", "4i", 0.249, 0, 0.7216], ["Zn", "2a", 0, 0, 0], ["Os", "2d", 0, 0.5, 0.5], ["O", "4i", 0.2646, 0, 0.1465], ["O", "8j", 0.0687, 0.2521, 0.3244]], "relaxed_in": "r²SCAN", "starting_structure": "a calculated one from the Alexandria database"}, "ground_state": {"method": "r²SCAN", "program": "our DFT code", "energy_above_hull_meV_per_atom": 81, "magnetic_order": "antiferromagnetic"}, "notes_on_the_results": {"notes": ["Within 1.5 eV of the Fermi level the density of states, per eV and atom and averaged over about 0.1 eV, is highest (6.39) at −1.30 eV. It stays above half of that from −1.43 to −1.12 eV. Within 1.5 eV of the Fermi level it is lowest (0.000) at the upper end of that range.", "The remaining notes are on the crystal's structure and ground state.", "In its magnetic order, a distortion strains the crystal by up to 0.3% and shifts atoms by up to 0.01 Å, which is averaged out in the structure that is given.", "With an open 4f shell on Yb, the crystal may really have a gap: in our tests r²SCAN left none in NaYbS₂, to which HSE06 gave 2.2 eV."]}, "run_times": {"this_property": ["Our DFT code, r²SCAN single point with density of states (20 atoms, 256 k-points, 1,680-point k-mesh for the density of states, spin-polarised): 5.6 min on 16 vCPUs (Intel Xeon)."]}}